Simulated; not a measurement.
{"molecule": "CoH2Cl", "what": "How chlorodihydridocobalt ionises, takes up an electron and breaks into ions, in the gas", "formula": "H2ClCo", "about": "Each species is calculated as one molecule in vacuum, in its lowest form found. Molecules are chosen to fill series, and some have never been made.", "series": ["The ions of MH2Cl, in the gas", "The ions of CoClX2, in the gas", "The ions of CoHₙCl, in the gas", "The ions of CoH₃₋ₙClₙ, in the gas", "Ions by the loss of H from MH2Cl, in the gas", "Ions by the loss of X from CoClX2, in the gas", "Ions by the loss of Cl from MH2Cl, in the gas", "Ions by the loss of Cl from CoClX2, in the gas", "Ions by the loss of Cl from CoHₙCl, in the gas", "Ions by the loss of Cl from CoH₃₋ₙClₙ, in the gas"], "method": {"program": "PySCF 2.15.1, with density fitting. Our own code converges most of its orbitals, by direct minimisation, moves the atoms, and does some of its sums in a faster order.", "structures": "Relaxed in ωB97X-D3(BJ) and def2-TZVP (def2-SVP on C and H past 12 atoms), with core potentials beyond Kr, and with diffuse s and p functions for an anion. Differences of its forces gave the harmonic vibrations. Hirshfeld's charges and spins rest on spherical, spin-restricted Hartree–Fock atoms in their ground configurations, with fractional fillings.", "search": "A neutral's shapes, conformers and spins were searched with the learned potential OrbMol-v2, and then with DFT. Each ion was relaxed in its likely spins, first in def2-SVP, from the neutral's structure, from forms that the potential proposed and, with up to 8 atoms, from stretched and bent ones. It's the lowest form that any start reached, even if its bonds changed. Other isomers weren't searched for, and may lie lower.", "energies": "Differences of single points on those structures, with all electrons and scalar relativity (X2C), in x2c-TZVPPall with diffuse s, p and d functions (on H, x2c-TZVPall with a diffuse s). Each electronic state is the lowest found in ωB97X-D3(BJ), and the other methods start from it. Open shells are unrestricted, and so is a singlet where that was found to lower it. The main method is ωB97M-V, whose VV10 term is added after convergence, and B2GP-PLYP is a double hybrid. Each species has the spin that is lowest in ωB97M-V, unless all three other functionals put another lower. PBE0, and r²SCAN more so, tend to spread a hole or an extra electron too widely, which makes such ions too stable. An anion counts only if it holds its electron, in ωB97M-V and at its own structure, since the energy of one that doesn't depends on the basis.", "CCSD(T)": "On BHandHLYP's determinant of the same state, in x2c-QZVPPall with diffuse s to f functions (on H, x2c-TZVPPall with diffuse s and p). The empty orbitals are cut to the natural ones with fillings over about 10⁻⁴, and MP2 adds the rest. The valence is correlated, with the outer core of groups 1 to 12 and the filled d shell of groups 13 and 14. It isn't extrapolated to a complete basis.", "shared_terms": "Every method's value includes the same spin–orbit shift, from two-component X2C with Boettger's screening, in a split-valence basis, with 30% exact and 70% non-collinear Slater exchange, whose spin part is scaled where a transition metal's spin would otherwise change. In tests that scaling itself lowered a state by up to 0.14 eV (2% of an ionisation energy), and which states had it isn't recorded. The shift can also miss much of a degenerate level's lowering, which matters most in small radicals of heavy metals. Adiabatic values and thresholds are for 0 K, with the same unscaled zero-point energies. Vertical ones have none. An affinity is positive where the anion lies below the neutral.", "neutrals_whose_search_was_refined_in_PBE0-D3(BJ)_in_dft": ["CoHCl"]}, "checks_against_measurements": ["On 24 measured vertical ionisation energies of transition metals' compounds (d⁰ and d¹⁰ halides and oxides, metallocenes and two carbonyls), ωB97M-V is off by a mean of 0.22 eV (2.3%), which passes the limit of 5% that was set beforehand, as do its trends. It had no case like this one, so this counts as unchecked.", "On 23 measured adiabatic ionisation energies of transition metals' compounds (small oxides, carbonyls, Cp compounds and three monofluorides), ωB97M-V is off by a mean of 0.22 eV (2.9%), which passes the limit of 5% that was set beforehand, as do its trends. It had no case like this one, so this counts as unchecked.", "On 36 measured adiabatic electron affinities of transition metals' compounds (mostly oxides and carbonyls, with only two halides), ωB97M-V is off by a mean of 0.20 eV (9.8%), which passes the limit of 12% that was set beforehand, as do its trends. It had no case like this one, so this counts as unchecked.", "On 14 measured vertical detachment energies (two thirds of them of metal halides' closed-shell anions), ωB97M-V is off by a mean of 0.13 eV (2.7%), but that is too few to judge. It gave no value for 1 more. Its mean signed error is -2.0%, and its largest is 0.22 eV. Its differences between related molecules are 17% off, and 5 of the 5 that are clearly not zero have the right sign. The other methods' mean errors are PBE0-D3(BJ) 11.1% on 14, r²SCAN-D4 15.0% on 14, B2GP-PLYP-D3(BJ) 5.4% on 14, CCSD(T) 1.2% on 14.", "On 16 measured thresholds of dissociative ionisation (of halomethanes, three hydrides and three carbonyls), ωB97M-V is off by a mean of 0.25 eV (2.1%), which passes the limit of 3% that was set beforehand, as do its trends. It had no case like this one, so this counts as unchecked.", "Vertical affinities and the other thresholds have no check of their own."], "check_of_the_search": "120 of these molecules, of up to 25 atoms, were drawn at random and calculated again from other starts, with twice the search. Of 63 main-group ones, 59 kept their ionisation energies and adiabatic affinity within 0.05 eV (about 0.5% of an ionisation energy), and in 1 a value changed by over 0.2 eV or only one search found the ion. Of 57 with a transition metal, 54 kept their ionisation energies and adiabatic affinity within 0.05 eV (about 0.5% of an ionisation energy), and in none a value changed by over 0.2 eV or only one search found the ion.", "check_in_a_second_code": "Psi4 1.11 repeated ωB97M-V's single points for 56 small molecules drawn at random, from its own first guess and with no search for the electronic state. Of 99 adiabatic ionisation energies and affinities, 88 agree within 0.02 eV (about 0.2% of an ionisation energy, or 1% of an affinity), and 9 differ by over 0.1 eV. In 8 of those Psi4's total energies are the higher, as they would be if it stopped in a higher state. The median difference is 0.3 meV. ", "doubts": ["Some of these results are doubtful; see the notes after them."], "ionisation": {"vertical_ionisation_energy": {"eV": {"ωB97M-V": 9.6, "PBE0-D3(BJ)": 9.33, "r²SCAN-D4": 9.23, "B2GP-PLYP-D3(BJ)": 10.28, "CCSD(T)": 9.61}, "agreement": "They agree on its sign, and span 1.05 eV (11% of ωB97M-V's).", "of_which_eV": {"spin–orbit": 0.01}}, "adiabatic_ionisation_energy": {"the_ion_is": "rearranged", "eV": {"ωB97M-V": 6.92, "PBE0-D3(BJ)": 6.68, "r²SCAN-D4": 7.25, "B2GP-PLYP-D3(BJ)": 7.14, "CCSD(T)": 7.25}, "agreement": "They agree on its sign, and span 0.57 eV (8% of ωB97M-V's).", "of_which_eV": {"zero-point": 0.0, "spin–orbit": 0.0}}, "the_ion's_relaxation_from_the_neutral's_structure_in_ωB97M-V_eV": -2.67, "the_orbital_that_is_emptied_in_ωB97M-V": {"percent_on": {"Co 3d": 91, "Cl 3p": 8}, "rms_radius_Å": 0.9, "without_that_electron_it_is_a": "doublet"}, "notes": ["CoH2Cl⁺ has 1 new H–H contact at a bonding distance (0.78 Å).", "A spectrum is unlikely to show the adiabatic value, since that form is so unlike the neutral, and a barrier may lie between them."]}, "attachment": {"vertical_electron_affinity": {"eV": {"ωB97M-V": 1.72, "PBE0-D3(BJ)": 1.79, "r²SCAN-D4": 1.77, "B2GP-PLYP-D3(BJ)": 1.5, "CCSD(T)": 1.7}, "agreement": "They agree on its sign, and span 0.29 eV (17% of ωB97M-V's).", "of_which_eV": {"spin–orbit": -0.01}}, "adiabatic_electron_affinity": {"eV": {"ωB97M-V": 3.43, "PBE0-D3(BJ)": 3.53, "r²SCAN-D4": 3.08, "B2GP-PLYP-D3(BJ)": 3.01, "CCSD(T)": 3.05}, "agreement": "They agree on its sign, and span 0.52 eV (15% of ωB97M-V's).", "of_which_eV": {"zero-point": 0.14, "spin–orbit": -0.01}}, "anion's_vertical_detachment_energy": {"eV": {"ωB97M-V": 3.59, "PBE0-D3(BJ)": 3.35, "r²SCAN-D4": 3.13, "B2GP-PLYP-D3(BJ)": 3.55, "CCSD(T)": 3.49}, "agreement": "They agree on its sign, and span 0.46 eV (13% of ωB97M-V's).", "of_which_eV": {"spin–orbit": 0.0}}, "the_ion's_relaxation_from_the_neutral's_structure_in_ωB97M-V_eV": -1.57, "the_extra_electron's_orbital_in_the_relaxed_anion_in_ωB97M-V": {"percent_on": {"H 1s": 73, "Co 3d": 14, "Cl 3p": 8, "beyond the free atoms' filled and partly filled shells": 5}, "rms_radius_Å": 1.9, "without_that_electron_it_is_a": "triplet"}}, "breaking": {"a_threshold_is": "The least energy that an electron has to bring, for two parts at rest in their lowest forms. An ion can appear later than that, since no barrier or rate of breaking is calculated, and attachment happens only at the molecule's resonances, which aren't calculated either. A negative threshold means that the step gives out energy. To break a bond into neutrals or an ion pair, an electron usually has to excite the molecule first, which can take several eV more than the energy given. Only the breaks that are listed were calculated, and another, such as one within a ligand or the loss of H2 or HX, may need less.", "breaks": [{"parts": [{"species": "CoHCl", "name": "chlorohydridocobalt", "spins": {"CoHCl": "quartet", "CoHCl⁺": "triplet", "CoHCl⁻": "triplet"}, "in_ωB97M-V_eV": {"adiabatic ionisation energy, to CoHCl⁺ (rearranged)": 8.47, "adiabatic electron affinity": 2.09}, "notes": ["CoHCl⁺ has 1 stretched or broken Co–H bond (2.92 Å) and 1 new Cl–H contact at a bonding distance (1.29 Å)."]}, {"species": "H", "name": "hydrogen atom", "spins": {"H": "doublet", "H⁺": "singlet", "H⁻": "singlet"}, "in_ωB97M-V_eV": {"adiabatic ionisation energy": 13.45, "adiabatic electron affinity": 0.76}}], "thresholds": [{"bond dissociation energy at 0 K": "CoH2Cl → CoHCl + H", "eV": {"ωB97M-V": 0.69, "PBE0-D3(BJ)": 0.45, "r²SCAN-D4": 1.15, "B2GP-PLYP-D3(BJ)": 0.87, "CCSD(T)": 1.03}, "agreement": "They agree on its sign, and span 0.70 eV (101% of ωB97M-V's).", "of_which_eV": {"zero-point": -0.23, "spin–orbit": 0.0}}, {"dissociative ionisation": "e⁻ + CoH2Cl → CoHCl⁺ (rearranged) + H + 2 e⁻", "eV": {"ωB97M-V": 9.17, "PBE0-D3(BJ)": 9.05, "r²SCAN-D4": 9.95, "B2GP-PLYP-D3(BJ)": 9.18, "CCSD(T)": 9.73}, "agreement": "They agree on its sign, and span 0.90 eV (10% of ωB97M-V's).", "of_which_eV": {"zero-point": -0.18, "spin–orbit": 0.01}, "dissociation_energy_of_CoH2Cl⁺_into_these_in_ωB97M-V_eV": 2.24}, {"dissociative ionisation": "e⁻ + CoH2Cl → CoHCl + H⁺ + 2 e⁻", "eV": {"ωB97M-V": 14.15, "PBE0-D3(BJ)": 14.09, "r²SCAN-D4": 14.76, "B2GP-PLYP-D3(BJ)": 14.44, "CCSD(T)": 14.63}, "agreement": "They agree on its sign, and span 0.67 eV (5% of ωB97M-V's).", "of_which_eV": {"zero-point": -0.23, "spin–orbit": 0.0}, "dissociation_energy_of_CoH2Cl⁺_into_these_in_ωB97M-V_eV": 7.22}, {"dissociative attachment": "e⁻ + CoH2Cl → CoHCl⁻ + H", "eV": {"ωB97M-V": -1.4, "PBE0-D3(BJ)": -1.5, "r²SCAN-D4": -1.06, "B2GP-PLYP-D3(BJ)": -1.37, "CCSD(T)": -0.98}, "agreement": "They agree on its sign, and span 0.52 eV (37% of ωB97M-V's).", "of_which_eV": {"zero-point": -0.24, "spin–orbit": 0.01}, "dissociation_energy_of_CoH2Cl⁻_into_these_in_ωB97M-V_eV": 2.03}, {"dissociative attachment": "e⁻ + CoH2Cl → CoHCl + H⁻", "eV": {"ωB97M-V": -0.07, "PBE0-D3(BJ)": -0.13, "r²SCAN-D4": 0.48, "B2GP-PLYP-D3(BJ)": 0.36, "CCSD(T)": 0.31}, "agreement": "They disagree on its sign, and span 0.61 eV (871% of ωB97M-V's).", "of_which_eV": {"zero-point": -0.23, "spin–orbit": 0.0}, "dissociation_energy_of_CoH2Cl⁻_into_these_in_ωB97M-V_eV": 3.36}, {"ion pair": "e⁻ + CoH2Cl → CoHCl⁺ (rearranged) + H⁻ + e⁻", "eV": {"ωB97M-V": 8.41, "PBE0-D3(BJ)": 8.47, "r²SCAN-D4": 9.28, "B2GP-PLYP-D3(BJ)": 8.67, "CCSD(T)": 9.01}, "agreement": "They agree on its sign, and span 0.87 eV (10% of ωB97M-V's).", "of_which_eV": {"zero-point": -0.18, "spin–orbit": 0.01}}]}, {"parts": [{"species": "CoH2", "name": "cobalt dihydride", "spins": {"CoH2": "quartet", "CoH2⁺": "triplet", "CoH2⁻": "triplet"}, "in_ωB97M-V_eV": {"adiabatic ionisation energy, to CoH2⁺ (rearranged)": 7.32, "adiabatic electron affinity": 1.46}, "notes": ["CoH2⁺ has 1 new H–H contact at a bonding distance (0.79 Å)."]}, {"species": "Cl", "name": "chlorine atom", "spins": {"Cl": "doublet", "Cl⁺": "triplet", "Cl⁻": "singlet"}, "in_ωB97M-V_eV": {"adiabatic ionisation energy": 12.99, "adiabatic electron affinity": 3.59}}], "thresholds": [{"bond dissociation energy at 0 K": "CoH2Cl → CoH2 + Cl", "eV": {"ωB97M-V": 2.27, "PBE0-D3(BJ)": 2.12, "r²SCAN-D4": 2.86, "B2GP-PLYP-D3(BJ)": 2.48, "CCSD(T)": 2.61}, "agreement": "They agree on its sign, and span 0.74 eV (33% of ωB97M-V's).", "of_which_eV": {"zero-point": -0.13, "spin–orbit": -0.03}}, {"dissociative ionisation": "e⁻ + CoH2Cl → CoH2⁺ (rearranged) + Cl + 2 e⁻", "eV": {"ωB97M-V": 9.6, "PBE0-D3(BJ)": 9.55, "r²SCAN-D4": 10.39, "B2GP-PLYP-D3(BJ)": 9.55, "CCSD(T)": 10.08}, "agreement": "They agree on its sign, and span 0.84 eV (9% of ωB97M-V's).", "of_which_eV": {"zero-point": -0.01, "spin–orbit": -0.03}, "dissociation_energy_of_CoH2Cl⁺_into_these_in_ωB97M-V_eV": 2.67}, {"dissociative ionisation": "e⁻ + CoH2Cl → CoH2 + Cl⁺ + 2 e⁻", "eV": {"ωB97M-V": 15.26, "PBE0-D3(BJ)": 15.1, "r²SCAN-D4": 15.89, "B2GP-PLYP-D3(BJ)": 15.36, "CCSD(T)": 15.51}, "agreement": "They agree on its sign, and span 0.79 eV (5% of ωB97M-V's).", "of_which_eV": {"zero-point": -0.13, "spin–orbit": -0.01}, "dissociation_energy_of_CoH2Cl⁺_into_these_in_ωB97M-V_eV": 8.33}, {"dissociative attachment": "e⁻ + CoH2Cl → CoH2⁻ + Cl", "eV": {"ωB97M-V": 0.81, "PBE0-D3(BJ)": 0.76, "r²SCAN-D4": 1.2, "B2GP-PLYP-D3(BJ)": 0.9, "CCSD(T)": 1.24}, "agreement": "They agree on its sign, and span 0.48 eV (59% of ωB97M-V's).", "of_which_eV": {"zero-point": -0.16, "spin–orbit": -0.03}, "dissociation_energy_of_CoH2Cl⁻_into_these_in_ωB97M-V_eV": 4.24}, {"dissociative attachment": "e⁻ + CoH2Cl → CoH2 + Cl⁻", "eV": {"ωB97M-V": -1.31, "PBE0-D3(BJ)": -1.4, "r²SCAN-D4": -0.71, "B2GP-PLYP-D3(BJ)": -1.03, "CCSD(T)": -0.91}, "agreement": "They agree on its sign, and span 0.69 eV (53% of ωB97M-V's).", "of_which_eV": {"zero-point": -0.13, "spin–orbit": 0.01}, "dissociation_energy_of_CoH2Cl⁻_into_these_in_ωB97M-V_eV": 2.11}, {"ion pair": "e⁻ + CoH2Cl → CoH2⁺ (rearranged) + Cl⁻ + e⁻", "eV": {"ωB97M-V": 6.01, "PBE0-D3(BJ)": 6.03, "r²SCAN-D4": 6.82, "B2GP-PLYP-D3(BJ)": 6.05, "CCSD(T)": 6.56}, "agreement": "They agree on its sign, and span 0.81 eV (13% of ωB97M-V's).", "of_which_eV": {"zero-point": -0.01, "spin–orbit": 0.01}}]}], "notes": ["In ωB97M-V the lowest dissociative ionisation here is e⁻ + CoH2Cl → CoHCl⁺ (rearranged) + H + 2 e⁻, at 9.17 eV. It's the lowest in the other methods too.", "Of the thresholds given, the lowest whose ion keeps its own bonds is e⁻ + CoH2Cl → CoHCl + H⁺ + 2 e⁻, at 14.15 eV.", "In ωB97M-V the lowest dissociative attachment here is e⁻ + CoH2Cl → CoHCl⁻ + H, at -1.40 eV. It's the lowest in the other methods too."]}, "structures": [{"species": "CoH2Cl", "spin": "singlet", "spins_relaxed": ["singlet", "triplet", "quintet"], "electronic_energies_of_other_low_spins_over_this_one_eV": {"quintet": {"ωB97M-V": 0.16, "PBE0-D3(BJ)": -0.13, "r²SCAN-D4": 0.1, "B2GP-PLYP-D3(BJ)": 0.46}}, "starts_relaxed": {"by the learned potential": 40, "by DFT": 14}, "in_ωB97X-D3(BJ)": {"parts": [{"part": "Co", "count": 1, "Hirshfeld_charge_e": 0.26}, {"part": "H", "count": 2, "distances_Å": {"Co–H": 1.419}, "Hirshfeld_charge_e": -0.03}, {"part": "Cl", "count": 1, "distances_Å": {"Co–Cl": 2.048}, "Hirshfeld_charge_e": -0.2}], "angles_degrees": {"Cl–Co–H": [103], "H–Co–H": [80]}, "zero_point_energy_eV": 0.407, "harmonic_wavenumbers_cm⁻¹": "439 517 533 656 2196 2230", "atoms_Å": "Co 0.000 0.000 0.000; H 1.268 -0.472 -0.427; H 0.762 1.190 0.129; Cl -0.129 -0.683 1.926"}}, {"species": "CoH2Cl⁺", "spin": "quartet", "⟨S²⟩_in_ωB97M-V": 3.76, "spins_relaxed": ["doublet", "quartet", "sextet"], "starts_relaxed": {"by the learned potential": 44, "by DFT": 16}, "in_ωB97X-D3(BJ)": {"parts": [{"part": "Co", "count": 1, "Hirshfeld_charge_e": 0.78, "Hirshfeld_spin": 2.69}, {"part": "H", "count": 2, "distances_Å": {"Co–H": 1.9}, "Hirshfeld_charge_e": 0.12, "Hirshfeld_spin": 0.01}, {"part": "Cl", "count": 1, "distances_Å": {"Co–Cl": 2.043}, "Hirshfeld_charge_e": -0.02, "Hirshfeld_spin": 0.29}], "angles_degrees": {"Cl–Co–H": [168], "H–Co–H": [24]}, "zero_point_energy_eV": 0.406, "harmonic_wavenumbers_cm⁻¹": "81 194 496 747 1086 3937", "atoms_Å": "Co 0.000 0.000 0.000; H 1.273 0.471 -1.330; H 0.827 1.108 -1.303; Cl -1.168 -0.874 1.429"}}, {"species": "CoH2Cl⁻", "spin": "quartet", "⟨S²⟩_in_ωB97M-V": 3.76, "spins_relaxed": ["doublet", "quartet"], "electronic_energies_of_other_low_spins_over_this_one_eV": {"doublet": {"ωB97M-V": 0.42, "PBE0-D3(BJ)": 0.5, "r²SCAN-D4": 0.2, "B2GP-PLYP-D3(BJ)": 0.21}}, "starts_relaxed": {"by the learned potential": 40, "by DFT": 16}, "in_ωB97X-D3(BJ)": {"parts": [{"part": "Co", "count": 1, "Hirshfeld_charge_e": -0.01, "Hirshfeld_spin": 2.74}, {"part": "H", "count": 2, "distances_Å": {"Co–H": 1.649}, "Hirshfeld_charge_e": -0.25, "Hirshfeld_spin": 0.08}, {"part": "Cl", "count": 1, "distances_Å": {"Co–Cl": 2.282}, "Hirshfeld_charge_e": -0.49, "Hirshfeld_spin": 0.09}], "angles_degrees": {"Cl–Co–H": [119], "H–Co–H": [120]}, "zero_point_energy_eV": 0.271, "harmonic_wavenumbers_cm⁻¹": "295 337 433 537 1349 1422", "atoms_Å": "Co 0.000 0.000 0.000; H 0.930 -0.933 -0.992; H -0.053 1.636 -0.201; Cl -0.904 -0.926 1.880"}}], "notes_on_the_results": {"doubts": ["ωB97M-V is 0.61 eV from CCSD(T) for e⁻ + CoH2Cl → CoHCl⁺ (rearranged) + H⁻ + e⁻ (and over 0.35 eV for the adiabatic electron affinity and 8 more thresholds), so the main value is unsure.", "CCSD(T) is unsure, since its triples move it by 0.90 eV for e⁻ + CoH2Cl → CoH2 + Cl⁺ + 2 e⁻ (and over 0.6 eV for the adiabatic electron affinity, the adiabatic ionisation energy and 9 more thresholds).", "The double hybrid lies 0.68 eV outside the other functionals' range for the vertical ionisation energy. Either side may be wrong, as where one determinant describes a species badly.", "The methods disagree on the spin of CoH2Cl: the quintet is lower in PBE0-D3(BJ), by up to 0.13 eV. The relaxed CoH2Cl is taken as the singlet in every method.", "One start of CoH2Cl rearranged or fell apart, and ended 2.0 eV lower in the search's def2-SVP. The values are for the intact form.", "In ωB97M-V, CoH2Cl⁺ at the neutral's structure is a mixture of spins (⟨S²⟩ is 0.97, against 0.75 for a pure doublet), and no energy is corrected for that.", "In the reference determinant of B2GP-PLYP-D3(BJ), CoH2Cl⁻ at the neutral's structure is a mixture of spins (⟨S²⟩ is 1.07, against 0.75 for a pure doublet), which makes B2GP-PLYP-D3(BJ) less sure.", "In ωB97M-V, CoH2Cl at the anion's structure is a mixture of spins (⟨S²⟩ is 2.40, against 2.00 for a pure triplet), and no energy is corrected for that."]}, "run_times": ["search over shapes, conformers and spins, with the learned potential OrbMol-v2, 2 runs (3 to 4 atoms): 15 to 32 s each on 4 vCPUs (AMD EPYC).", "ωB97X-D3(BJ) relaxations of a neutral species, with its vibrations, and its single points in four functionals and with spin–orbit coupling, and its ions at that structure, its Hartree–Fock orbitals and its dipole in small fields, in PySCF, 5 runs (1 to 4 atoms): 6 to 885 s each on 4 vCPUs (AMD EPYC).", "CCSD(T) in a quadruple-zeta basis, in PySCF, 6 runs (3 to 4 atoms): 61 to 218 s each on 8 vCPUs (AMD EPYC).", "search over the ions' shapes, conformers and spins, with the learned potential OrbMol-v2, 3 runs (3 to 4 atoms): 22 to 27 s each on 4 vCPUs (AMD EPYC).", "ωB97X-D3(BJ) relaxations of a cation, with its vibrations, and its single points in four functionals and with spin–orbit coupling, in PySCF, 5 runs (1 to 4 atoms): 4 to 773 s each on 4 vCPUs (AMD EPYC).", "ωB97X-D3(BJ) relaxations of an anion, with its vibrations, and its single points in four functionals and with spin–orbit coupling, in PySCF, 5 runs (1 to 4 atoms): 4 to 865 s each on 4 vCPUs (AMD EPYC).", "CCSD(T) in a quadruple-zeta basis, in PySCF, 9 runs (1 to 3 atoms): 4 to 91 s each on 4 vCPUs (AMD EPYC, Intel Xeon)."]}